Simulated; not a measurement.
{"formula": "K2ThSnTe4", "space_group": "P2/m", "property": "relaxed structure and formation energy", "method": {"name": "r²SCAN+rVV10", "program": "our DFT code"}, "notes": ["A learned potential took the relaxation's first steps, and DFT finished it. No distortion of lower symmetry was looked for, except any that an order of spins or orbitals brings, so the crystal may be unstable against one.", "The values with spin–orbit coupling rest on a further run, with no atom moved. All the others leave it out. In our tests on ThN and ThTe, the coupling raised the formation energy by 0.01 eV per atom in our DFT code, but by 0.06 and 0.03 in VASP.", "The hull is built from a list of measured and predicted phases of these elements, in the same method. Most of those were relaxed by a learned potential and then loosely by DFT, which in a few left the potential's cell as it was.", "In our tests the cohesive energies of Th to Cm missed by up to 1 eV per atom.", "A label such as K1 counts that element's sites, in the structure's order.", "The formation energy is relative to bcc K, fcc Th, grey Sn and trigonal Te.", "Our list of phases has no other structure of this formula, so none was compared.", "Thorium has no stable isotope, so this crystal is radioactive.", "Without spin–orbit coupling, a narrow gap in r²SCAN+rVV10 of a compound of Sb, Te, Hg or Tl can be too wide as well as too narrow."], "structure": {"cell": {"a": 8.037, "b": 4.601, "c": 8.405, "beta": 107.85}, "sites": [["K", "1a", 0, 0, 0], ["K", "1e", 0.5, 0.5, 0], ["Th", "1f", 0, 0.5, 0.5], ["Sn", "1g", 0.5, 0, 0.5], ["Te", "2m", 0.2347, 0, 0.7147], ["Te", "2n", 0.2542, 0.5, 0.2864]], "relaxed_in": "r²SCAN+rVV10", "before_relaxation": {"source": "a calculated one from the Alexandria database", "space_group": "P2/m", "cell": {"a": 8.115, "b": 4.645, "c": 8.54, "beta": 107.72}, "sites": [["K", "1a", 0, 0, 0], ["K", "1e", 0.5, 0.5, 0], ["Th", "1f", 0, 0.5, 0.5], ["Sn", "1g", 0.5, 0, 0.5], ["Te", "2m", 0.2315, 0, 0.7103], ["Te", "2n", 0.2532, 0.5, 0.2897]]}}, "values": {"formation_energy_eV_per_atom": -1.162, "energy_above_hull_meV_per_atom": 12, "cohesive_energy_eV_per_atom": 3.87, "band_gap_eV": 1.12, "gap_is_direct": false, "least_direct_gap_eV": 1.28, "density_g_per_cm3": 5.27, "volume_Å3_per_atom": 36.97, "magnetic_order": "none", "formation_energy_with_spin_orbit_eV_per_atom": -1.155, "band_gap_with_spin_orbit_eV": 1.06, "least_direct_gap_with_spin_orbit_eV": 1.23, "dimensions_of_bonding": 3, "is_polar": false, "nearest_neighbours_Å": {"Th–Te": 3.11, "Sn–Te": 3.19, "K–Te": 3.48}, "neighbours": {"K1": "6 Te (2 at 3.48 and 4 at 3.50 Å) [KTe₆ octahedron, angles 81 to 99°]", "K2": "6 Te (4 at 3.53 and 2 at 3.55 Å) [KTe₆ octahedron, angles 81 to 99°]", "Th": "6 Te (2 at 3.11 and 4 at 3.16 Å) [ThTe₆ octahedron, angles 87 to 93°]", "Sn": "6 Te (2 at 3.19 and 4 at 3.20 Å) [SnTe₆ octahedron, angles 85 to 95°]", "Te1": "2 Th at 3.16 Å, 1 Sn at 3.19 Å and 3 K (1 at 3.48 and 2 at 3.53 Å)", "Te2": "1 Th at 3.11 Å, 2 Sn at 3.20 Å and 3 K (2 at 3.50 and 1 at 3.55 Å)"}, "lowest_mixture_of_other_formulas": [{"formula": "K2ThTe3", "space_group": "C2/m", "share_of_atoms": 0.75, "formation_energy_eV_per_atom": -1.471, "structure_is_by_analogy": true}, {"formula": "SnTe", "space_group": "Fm-3m", "share_of_atoms": 0.25, "formation_energy_eV_per_atom": -0.283, "structure_is_from": "the Materials Project"}], "energy_above_that_mixture_meV_per_atom": 12}, "notes_on_the_results": {"notes": ["Through its 6 Te, Th shares edges with 2 Th and 4 Sn. Through its 6 Te, Sn shares edges with 4 Th and 2 Sn. That count leaves out K.", "No moments survive from a start with parallel spins.", "The band gap is indirect, from the zone-boundary point k = (0.5, 0, 0) to Γ. The least direct gap lies at the zone-boundary point k = (0.5, 0, −0.5). Here k is in the reciprocal axes of the conventional cell."], "on_the_method": {"known_error": "On compounds with a large volume per atom in our tests, it missed measured formation enthalpies by 0.06 eV per atom and volumes by 1.7% on average. Its competing phases and elements may have used any of our builds. Put on one zero, their energies agreed within 0.13 meV per atom in nine of ten, but about one magnetic run in fifty ended in another state."}}, "run_times": {"relaxation_and_ground_state": ["The learned potential PET-MAD, first guess at the structure, which DFT may not use (8 atoms): 12 s on 4 vCPUs (AMD EPYC).", "Our DFT code, r²SCAN+rVV10 single point, 2 runs (8 atoms): 10 s (24 k-points) and 11 s (32 k-points, spin-polarised) on 4 vCPUs.", "Our DFT code, r²SCAN+rVV10 relaxation (8 atoms, 32 k-points, 6 steps): 30 s on 4 vCPUs (Intel Xeon).", "Our DFT code, r²SCAN+rVV10 relaxation (8 atoms, 140 k-points, 2 steps): 10 s on 16 vCPUs (Intel Xeon).", "Our DFT code, r²SCAN+rVV10 single point with band energies (8 atoms, 32 k-points, bands at 93 k-points): 10 s on 16 vCPUs (Intel Xeon).", "Our DFT code, r²SCAN+rVV10 single point with band energies, 2 runs (8 atoms, 32 k-points): 16 s (bands at 15 k-points) and 17 s (bands at 40 k-points) on 4 vCPUs (Intel Xeon).", "Our DFT code, r²SCAN+rVV10+SOC single point with band energies (8 atoms, 24 k-points, bands at 13 k-points): 11 s on 16 vCPUs (Intel Xeon).", "Together these used 15 vCPU-minutes."]}}